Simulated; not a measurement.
{"formula": "Cu3CoCl2F6", "space_group": "C2/m", "property": "Bader charges", "method": {"name": "r²SCAN+U (U = 3 eV on Cu and 2.3 eV on Co), with Bader's analysis of the density", "program": "our DFT code", "known_error": "In our tests on over 100 crystals, our DFT code's and VASP's mean charges of an element differed by 0.01 e in the median, and by about 0.3 e at most, in perchlorates, where our DFT code's match a calculation with all the electrons."}, "notes": ["Sites are numbered by element in the order of the structure's list, and are given only where an element's atoms differ by 0.05 e or more.", "A Bader charge is not an oxidation state: in a salt it's usually smaller, and in an alloy it also counts how the atoms share the space.", "Our own script averages the atoms' charges, and gives any maximum of the density on a bond between two like atoms of a non-metal or metalloid to those atoms.", "The remaining notes are on the crystal's structure and ground state.", "In our tests on five chlorides and bromides, the gap in r²SCAN with a U was up to 1.5 eV too narrow. We have tested no fluoride, whose gap may be several eV too narrow.", "r²SCAN+U can choose the wrong magnetic order, or give one to a crystal that really has none.", "Where Cu is beyond divalent, the gap and the moments can be false: r²SCAN with a U gave both to LaCuO₃, whose films are paramagnetic metals (Wang et al., arXiv:2504.07369, 2025)."], "structure": {"cell": {"a": 11.944, "b": 5.806, "c": 4.866, "beta": 97.05}, "sites": [["Cu", "2a", 0, 0, 0], ["Cu", "4f", 0.25, 0.25, 0.5], ["Co", "2d", 0, 0.5, 0.5], ["Cl", "4i", 0.1979, 0, 0.8089], ["F", "4i", 0.3298, 0, 0.3506], ["F", "8j", 0.0559, 0.2403, 0.2612]], "relaxed_in": "r²SCAN+U (U = 3 eV on Cu and 2.3 eV on Co)", "starting_structure": "a calculated one from the Alexandria database"}, "values": {"mean_charges_e": {"Cu": 1.3, "Co": 1.57, "Cl": -0.5, "F": -0.74}, "charges_of_unlike_sites_e": {"Cu1": 1.4, "Cu2": 1.25}, "mean_basin_volumes_Å3": {"Cu": 9.8, "Co": 9.8, "Cl": 23.7, "F": 13.5}}, "ground_state": {"method": "r²SCAN+U", "program": "our DFT code", "energy_above_hull_meV_per_atom": 82, "magnetic_order": "ferrimagnetic"}, "run_times": {"this_property": ["Our DFT code, r²SCAN+U single point with Bader charges (12 atoms, 256 k-points, spin-polarised): 56 s on 16 vCPUs (Intel Xeon)."]}}